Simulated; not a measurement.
{"formula": "Cu8Ge", "space_group": "I4/mmm", "property": "orbital make-up of the electronic states", "method": {"name": "r²SCAN, with Löwdin's projections of the states", "program": "our DFT code", "known_error": "In our tests on 61 crystals, our DFT code and VASP agreed within 0.05 eV on a centre and 1 point on a share nine times in ten, but another choice of orbitals often changes a share by 10 to 60% of itself, and typically moves a centre by 0.1 eV, or by 0.3 for an early metal's d and 0.7 for a metal's p."}, "notes": ["Our DFT code projects the states on free atoms' orbitals, made orthogonal by Löwdin's method, and our own script averages over energy, so counts and shares are approximate.", "A shell's centre is the mean energy of the middle 80% of its filled states, over all its element's atoms, and its marks are the means around their 10% and 90% points. Its count includes its share of the bonds, so a formally empty shell has one too.", "Energies are from the Fermi level, and states are counted down to −12 eV, or −17 for Ge 4s and Ge 4p. A shell may have gaps between its marks, so its centre is a mean and needn't be a level. Weight in a distant band can pull a mark far out, and the centre too.", "Densities of states are of both spins, and are converged to about 5%, except beside narrow peaks and in dips. Those at the Fermi level are averaged over about 0.1 eV, so beside a steep edge they take in its tail."], "caution": "Some of these results are doubtful; see the notes after them.", "values": {"filled_shells": {"Cu 3d": {"electrons_per_atom": 9.8, "centre_eV": -3.2, "lower_mark_eV": -4.7, "upper_mark_eV": -2.0}, "Ge 4s": {"electrons_per_atom": 1.6, "centre_eV": -9.14, "lower_mark_eV": -11.6, "upper_mark_eV": -1.7}, "Ge 4p": {"electrons_per_atom": 3.4, "centre_eV": -4.47, "lower_mark_eV": -7.5, "upper_mark_eV": -0.6}}, "states_at_the_fermi_level_per_eV_per_atom": 0.28, "mean_states_per_eV_per_atom_in_ranges_from_the_fermi_level": {"−1.5 to 0 eV": 0.36, "−0.3 to 0 eV": 0.29, "0 to 0.3 eV": 0.29, "0 to 1.5 eV": 0.26}, "shares_at_the_fermi_level_percent": {"Cu 3d": 31, "Ge 4p": 19, "Ge 4s": 3, "the rest": 47}, "states_at_the_fermi_level_per_eV_per_atom_of_its_element": {"Cu 3d": 0.098, "Ge 4s": 0.074, "Ge 4p": 0.49}}, "structure": {"cell": {"a": 7.614, "c": 3.675}, "sites": [["Cu", "8h", 0.3318, 0.3318, 0], ["Cu", "8i", 0.3355, 0, 0], ["Ge", "2a", 0, 0, 0]], "relaxed_in": "r²SCAN", "starting_structure": "a calculated one from the Alexandria database"}, "ground_state": {"method": "r²SCAN", "program": "our DFT code", "energy_above_hull_meV_per_atom": 10, "magnetic_order": "none"}, "notes_on_the_results": {"notes": ["Within 1.5 eV of the Fermi level the density of states, per eV and atom and averaged over about 0.1 eV, is highest (0.49) at the lower end of that range. Within 1.5 eV of the Fermi level it is lowest (0.21) at the upper end of that range.", "The rest of the states lies in shells that aren't named, such as most elements' outer s, or in no orbital, as between the atoms. At the Fermi level it is so large that the named shells are a poor description. Most metals' empty p shells aren't projected on, so their neighbours' counts and shares take in part of that weight."]}, "run_times": {"this_property": ["Our DFT code, r²SCAN single point with density of states (9 atoms, 11×11×11 k-mesh, 20×20×20 k-mesh for the density of states): 30 s on 16 vCPUs (AMD EPYC)."]}}